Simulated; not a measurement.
{"material": "amorphous Ca₇₀Ti₃₀", "nominal_atomic_percent": {"Ca": 70.0, "Ti": 30.0}, "how_its_cells_were_made": "The learned potential PET-MAD-S 1.6 cooled 6 melts of about 100 atoms (starting temperature 1400 to 1700 K) at 15 to 19 K/ps, with its pressure corrected to DFT's, to 45% of their starting temperature, and then to 300 K in a few ps. VASP, in r²SCAN at one k-point, without spin, then relaxed each glass's atoms and volume at 0 K. So fast a quench leaves more disorder than a real glass has, and the composition may really crystallise or unmix.", "caution": "Some of these results are doubtful; see the notes after them.", "cell": "Number 6 of 6. One cell's values scatter about the glass's.", "atoms_in_the_cell": {"Ca": 70, "Ti": 30}, "structure": {"method": "A learned potential's quench, relaxed in r²SCAN by VASP.", "cubic_cell_side_angstrom": 15.288, "positions_angstrom": {"Ca": [[0.36, 11.72, 1.53], [6.94, 12.78, 4.57], [4.86, 10.06, 6.13], [1.35, 9.79, 4.51], [1.95, 4.16, 6.56], [13.3, 10.2, 13.98], [7.41, 5.76, 2.41], [6.1, 0.06, 1.9], [9.18, 7.29, 8.6], [14.63, 6.35, 5.03], [1.35, 8.14, 7.78], [6.85, 5.41, 10.89], [0.71, 7.73, 1.14], [10.6, 7.28, 4.71], [3.19, 1.2, 9.01], [7.72, 12.23, 1.01], [8.7, 13.18, 10.57], [6.18, 15.05, 13.29], [13.41, 2.21, 14.49], [4.85, 7.25, 8.5], [5.55, 11.28, 13.23], [1.11, 1.62, 12.06], [7.18, 9.41, 10.71], [7.04, 1.1, 9.7], [10.5, 11.8, 4.19], [6.9, 8.01, 14.67], [12.93, 8.87, 7.3], [0.9, 3.78, 2.78], [7.19, 6.46, 5.88], [15.0, 0.12, 2.07], [5.67, 3.71, 7.37], [4.57, 2.93, 3.65], [15.05, 13.82, 13.65], [11.89, 14.31, 11.69], [7.51, 9.29, 3.38], [5.08, 0.21, 6.15], [10.38, 8.34, 0.93], [2.09, 12.4, 7.38], [2.82, 1.69, 0.24], [3.3, 10.11, 10.2], [3.35, 13.38, 0.03], [3.1, 13.31, 3.76], [0.1, 7.71, 11.25], [5.56, 12.78, 8.81], [8.64, 10.68, 7.26], [9.6, 11.07, 13.53], [2.95, 13.61, 11.49], [1.02, 4.77, 13.94], [11.76, 12.83, 7.98], [13.2, 9.43, 2.98], [2.33, 4.93, 10.02], [3.88, 5.7, 0.82], [14.85, 11.27, 10.36], [15.21, 14.66, 9.22], [3.7, 6.74, 4.43], [9.89, 7.12, 12.54], [4.48, 3.05, 12.34], [14.2, 12.77, 5.1], [11.33, 9.8, 10.51], [1.8, 10.3, 13.65], [6.49, 3.21, 0.07], [13.14, 6.52, 13.77], [4.14, 9.87, 1.66], [0.87, 0.75, 5.71], [12.96, 5.16, 1.96], [3.85, 7.26, 12.59], [9.68, 0.23, 14.84], [8.66, 2.76, 12.4], [11.99, 13.06, 1.01], [10.09, 4.37, 15.18]], "Ti": [[9.72, 14.98, 2.9], [12.56, 6.26, 10.19], [11.06, 2.57, 7.33], [12.61, 0.81, 8.9], [8.16, 14.21, 7.21], [8.8, 2.1, 2.26], [10.0, 0.26, 8.37], [12.13, 15.04, 3.79], [11.98, 4.05, 11.97], [10.65, 2.02, 10.24], [13.46, 1.86, 11.09], [8.32, 1.7, 6.76], [9.64, 4.37, 5.91], [13.97, 3.12, 6.62], [10.42, 1.89, 4.63], [14.41, 5.35, 8.29], [10.24, 4.86, 10.3], [8.88, 3.8, 8.48], [12.59, 3.7, 9.34], [12.05, 4.28, 5.26], [13.33, 2.14, 4.14], [7.85, 0.58, 4.51], [10.2, 14.7, 5.76], [14.54, 4.43, 10.94], [11.48, 5.53, 7.67], [7.77, 3.26, 4.42], [10.16, 4.2, 3.21], [11.47, 1.86, 2.1], [15.1, 2.67, 8.95], [12.8, 0.53, 6.25]]}}, "density": {"method": "The volume that VASP's r²SCAN gave after the learned potential's quench.", "known_error": "Against 31 measured amorphous metals it was 3% high on average, and its root-mean-square error in a change was 9%.", "g_per_cm3": 1.97}, "resistivity": {"method": "Calculated by the Kubo–Greenwood formula, in r²SCAN without spin, by our plane-wave PAW DFT code, at 500 eV on a shifted 3×3×3 mesh. The formula's delta function is broadened to a half-width of 0.1 eV at 1/e of its height. The conductivity is averaged over the axes. The structure is VASP's relaxed one, with no thermal motion, so the temperature enters only by the Fermi function. Spin–orbit coupling, localisation beyond the cell, and a real sample's impurities, voids and surfaces are left out.", "known_error": "It narrowly missed our bar on 93 measured amorphous metals with under 40% of Mn, Fe and Co. It was about 10% low on average, and the root-mean-square error of the logarithm was 26% (32% among films), against 53% for one constant. By a split made afterwards, the 71 that are based on transition metals give 21% against 28%, with 83% of clearly different pairs in the right order, where our bar is 85%. All ten that measure over 300 µΩ cm came out at 0.4 to 0.7 of that. Only one of the 93 held nitrogen, and none was a boride or phosphide of an early transition metal.", "cautions": ["Some of these results are doubtful; see the notes after them."], "at_300_k_microohm_cm": 116.0, "at_other_broadenings_microohm_cm": {"0.05 eV": 117.0, "0.2 eV": 125.0, "0.4 eV": 159.0}, "notes_on_the_results": {"cautions": ["In this cell, the program found no broadening at which the conductivity is level at 300 K.", "Among the checked alloys that were calculated at 100 to 200 µΩ cm, one constant did as well as this method (22%), so a small difference from another such alloy may not be real."]}}, "density_of_states": {"method": "Our sums over the same levels, in r²SCAN without spin, by our plane-wave PAW DFT code, each broadened by exp(−x²/s²) with s = 0.15 eV, and counting both spins.", "known_error": "It wasn't checked against measurements. A measured Sommerfeld coefficient is larger than the bare one, by the electrons' coupling to vibrations and spins.", "at_the_fermi_level_per_ev_and_atom": 1.2}, "notes_on_the_results": {"caution": ["Some or all of this alloy's cells have partly unmixed, into domains about as wide as a cell. So the values can depend on the cell's size, and needn't be a uniform glass's."]}, "run_times": ["r²SCAN ground state and Kubo–Greenwood sums in our DFT code (100 atoms): 756 s on 16 vCPUs (AMD EPYC)."]}